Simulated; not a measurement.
{"formula": "MnNi3", "space_group": "P6_3/mmc", "property": "plasma frequency and Fermi velocity", "method": {"name": "r²SCAN", "program": "The DFT code and BoltzTraP2 26.3.1", "known_error": "In our tests on 28 metals, its plasma frequencies missed the measured ones by 13% in the median and were mostly too high, most of all in the magnets Fe and FeSn, at 1.7 and 2.6 times the measured."}, "notes": ["BoltzTraP2 interpolated the bands from 1190 irreducible k-points. The sums over the Fermi surface are at 300 K, without spin–orbit coupling. The plasma frequency is Drude's, unscreened. All electrons are taken to have one mean free path λ, which isn't calculated. Correlations that make electrons heavier are left out.", "These are the figures of the magnetic order that is given, and can change much with that order.", "The remaining notes are on the crystal's structure and ground state.", "r²SCAN can give a metal moments that are too large, or that the real one lacks, and can choose the wrong order."], "structure": {"cell": {"a": 5.036, "c": 4.093}, "sites": [["Mn", "2c", "1/3", "2/3", 0.25], ["Ni", "6h", 0.837, 0.674, 0.25]], "relaxed_in": "r²SCAN", "starting_structure": "a calculated one from the Alexandria database"}, "values": {"plasma_frequency_eV": 5.38, "rms_fermi_velocity_1e5_m_per_s": 4.37, "resistivity_times_mean_free_path_1e-16_ohm_m2": 9.33, "lowest_plasma_frequency_eV": 5.33, "highest_plasma_frequency_eV": 5.48, "resistivity_times_mean_free_path_along_best_axis_1e-16_ohm_m2": 8.12, "resistivity_times_mean_free_path_along_worst_axis_1e-16_ohm_m2": 10.1, "spin_polarisation_of_current_percent": 55}, "ground_state": {"method": "r²SCAN", "program": "dft", "energy_above_hull_meV_per_atom": 32, "magnetic_order": "ferromagnetic"}, "notes_on_the_results": {"notes": ["The plasma frequency is 5.33 eV in the ab plane and 5.48 along c, with a root mean square of 5.38.", "The resistivity times λ is 10.1 × 10⁻¹⁶ Ω m² in the ab plane and 8.12 along c, with a harmonic mean of 9.33.", "The mean plasma frequency is 4.73 eV for the majority spin and 2.56 eV for the minority spin, which add in squares. In these sums the two spins have 0.15 and 0.50 states per eV and atom, with root-mean-square velocities of 7.94 and 2.37 × 10⁵ m/s. With one relaxation time, the current's spin polarisation is 55%, in favour of the majority spin.", "The remaining notes are on the crystal's structure and ground state.", "The crystal lies 32 meV per atom above another structure of this formula, a measured one (COD 1523338) in space group Pm-3m."]}, "run_times": {"this_property": ["r²SCAN single point with band energies, 9 runs (8 atoms, 1,200 k-points, spin-polarised): from 12 s (bands at 72 k-points) to 25 s (bands at 320 k-points) on 16 vCPUs (AMD EPYC), summing to 2.8 min.", "BoltzTraP2, band interpolation and Boltzmann transport, 4 runs (8 atoms, 14 bands): from 29 s (72 irreducible k-points) to 38 s (1,190 irreducible k-points) on 4 vCPUs (AMD EPYC), summing to 2.2 min.", "Together these used 53 vCPU-minutes."]}}